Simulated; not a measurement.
{"fragment": "CHNC(CH3)NCH", "formula": "C4H5N2", "face": "CoAl(110)", "about": "Part of a network of reactions for the thermal atomic layer deposition of CoAl on itself. The slab was cut from the crystal at rev-vdW-DF2's lattice (a = 2.839 Å), and is 6.2 Å thick, with its lowest 50% of atoms held and Al and Co outermost. It's the face that NiAl and RhAl have lowest in rev-vdW-DF2, and its surface energy is 5% above that of CoAl's own lowest, (210), at the middle of the film's range of chemical potentials. In rev-vdW-DF2's tests of this slab with Cl, CO and an adatom, a finer k-mesh than the energies' moved an energy of adsorption by up to 0.02 eV (0.8%), a wider cell (where the site was the same) by 0.006 eV (0.3%), and more held layers by 0.04 eV (1.9%), where the percentages are of those energies' mean size. The clean slab has no moment in rev-vdW-DF2, but r²SCAN+rVV10 has a magnetic state that is 41 meV an atom lower, which isn't used.", "method": "Plane-wave PAW DFT. rev-vdW-DF2 made the structures and vibrations, from starts that learned potentials proposed, and r²SCAN+rVV10, optB88-vdW and RPBE are single points on those structures. optB88-vdW is close kin to rev-vdW-DF2, so their agreement shows little, and RPBE has no dispersion, so it binds large fragments too weakly. A star marks what is adsorbed. Each fragment is alone in its cell on a clean face, where a film that grows is crowded and rough. Energies are electronic, with no zero-point energy unless they say so. The slab is Al32Co32, with its lowest 32 atoms held, in a cell of 0.91 nm² by 25 Å, with a dipole correction. Its k-mesh is 2×2 shifted for structures and 3×3 shifted for energies, which are extrapolated from a Gaussian smearing of 0.2 eV. Each energy had a search for lower electronic states. rev-vdW-DF2's also tested for a magnet, and the other methods have spin only where it found one. Free molecules and solids were relaxed in rev-vdW-DF2 too, in cells and meshes of their own, and each method has one cutoff for them and the slab. Atoms count as bonded within 1.22 times the sum of their covalent radii plus 0.1 Å, and hollows of different stacking aren't told apart. Wavenumbers are with the slab held still, so by the reduced mass the stretch of a bond to one of its atoms is too low, by up to about half where that atom is much the lighter.", "search": "The learned potential PET-MAD relaxed 112 starts, which were made by docking it at random sites. It then tried 96 changes to the lowest. Another learned potential relaxed 144 more starts. DFT relaxed 5 of the proposed structures.", "known_errors": ["Against 9 binding energies of H, O and small molecules on Ru, Rh and Ir, derived from measurements, the mean absolute error was 0.33 eV (29% of the mean size) in rev-vdW-DF2, 0.49 (43%) in r²SCAN+rVV10, 0.33 (29%) in optB88-vdW and 0.29 (25%) in RPBE. In rev-vdW-DF2, all of them were too strong. RPBE's error is mostly that of NH₃ and two alkanes, which it binds too weakly or not at all. In rev-vdW-DF2, 7 differences between them of over 0.2 eV (0.61 on average) were 25% off, and 100% had the right sign. So rev-vdW-DF2 missed our pass mark (0.2 eV and 25%, with differences under 50% off and 85% right in sign). Trends between faces are barely tested. No measured case had a halogen, a precursor or a large ligand, or was on Mo or a compound.", "A random 75 early fragments were searched again, about three times as hard and from another seed. In rev-vdW-DF2 that found a state over 0.1 eV lower (3% of a mean formation energy) in 6 of them, by at most 0.8 eV. The larger ones among them had had about 50 to 65 starts on PET-MAD, where later ones have 112."], "first_starts_that_became_something_else_on_PET-MAD": {"CNC(CH3)NC* + 2 H*": 11, "CHNC(CH3)NC* + H*": 4, "cyclo[C(CH3)NCHCHN]*": 3, "CH3CNCH2* + CN*": 1}, "formation_energy_eV": {"reaction": "4 CH4(g) + 2 NH3(g) → CHNC(CH3)NCH* + 8.5 H2(g)", "rev-vdW-DF2": 4.43, "r²SCAN+rVV10": 4.88, "optB88-vdW": 4.5, "RPBE": 6.64, "range": "2.21 eV, 43% of their mean size (0.45 eV without RPBE)", "signs": "agree"}, "in_rev-vdW-DF2": {"bonded": "C to 1 Al and 2 Co; N to 1 Al and 1 Co (×2); C to 2 Co", "bonds_to_the_slab_Å": {"C1–Co(s)": [1.92, 2.1], "C1–Al(s)": [2.54], "N3–Co(s)": [1.89], "N3–Al(s)": [2.23], "N9–Al(s)": [1.9], "N9–Co(s)": [2.05], "C10–Co(s)": [1.94, 2.04]}, "own_bonds_Å": {"C1–N3": 1.39, "N3–C4": 1.34, "C4–C5": 1.49, "C4–N9": 1.39, "N9–C10": 1.4}, "bader_charge_e": -1.71, "bader_charges_e": {"C1": -0.03, "N3": -1.38, "C4": 0.87, "C5": 0.04, "N9": -1.38, "C10": -0.02}, "work_function_eV": {"clean": 5.0, "with_it": 3.85}, "d_band_centre_of_the_bonded_atoms_when_clean_eV": -0.72, "largest_move_of_a_slab_atom_Å": 0.26, "wavenumbers_cm-1": "88 122 156 220 246 261 308 330 350 450 513 524 562 651 733 752 794 905 993 1069 1157 1172 1213 1265 1352 1411 1418 1464 2931 2932 2946 2994 3032", "poses_and_their_eV_above_it_on_the_structures_mesh": [["C to 1 Al and 2 Co; N to 1 Al and 1 Co (×2); C to 2 Co", 0.0], ["C to 2 Co; N to 1 Al and 1 Co; C to 1 Al and 2 Co; H to 1 Co", 0.28], ["C to 1 Co; N to 1 Al and 1 Co; C to 1 Al and 2 Co", 0.36], ["C to 1 Al and 2 Co; N to 1 Al and 1 Co; C to 1 Co", 0.36]], "structure_Å": "C1 0.00 0.00 1.44; H2 0.47 -0.39 2.36; N3 -0.25 1.37 1.45; C4 -0.97 2.32 2.06; C5 -1.75 2.13 3.30; H6 -1.98 1.06 3.45; H7 -1.19 2.49 4.18; H8 -2.70 2.69 3.24; N9 -0.90 3.51 1.33; C10 -1.47 4.79 1.40; H11 -1.97 5.04 2.35; Al(s) 1.78 -1.08 -0.03; Co(s) -0.70 -0.94 -0.08; Co(s) 0.84 1.18 -0.08; Al(s) -1.72 1.30 -0.22; Al(s) 0.26 3.60 -0.16; Co(s) -2.34 3.73 -0.11; Co(s) -0.87 5.89 -0.08"}, "run_times": ["a search for a fragment's poses with the learned potential PET-MAD (75 atoms): 796 s on 16 vCPUs (Intel Xeon).", "relaxations with a learned potential, and not DFT (75 atoms): 25 s on one shared H100.", "rev-vdW-DF2 relaxation of a slab, 6 runs (64 to 75 atoms): 17 to 449 s each on 16 vCPUs (AMD EPYC, Intel Xeon).", "rev-vdW-DF2 single point on a slab, with a search for lower electronic states, 3 runs (64 to 75 atoms): 11 to 338 s each on 16 vCPUs (AMD EPYC).", "r²SCAN+rVV10 single point on a slab, with a search for lower electronic states, 2 runs (64 to 75 atoms): 66 to 338 s each on 16 vCPUs (AMD EPYC, Intel Xeon).", "optB88-vdW single point on a slab, with a search for lower electronic states, 2 runs (64 to 75 atoms): 23 to 159 s each on 16 vCPUs (AMD EPYC, Intel Xeon).", "RPBE single point on a slab, with a search for lower electronic states, 2 runs (64 to 75 atoms): 18 to 39 s each on 16 vCPUs (AMD EPYC, Intel Xeon).", "rev-vdW-DF2 force constants of an adsorbate by finite differences in the DFT code, 2 runs (75 atoms): 367 to 428 s each on 16 vCPUs (AMD EPYC)."]}